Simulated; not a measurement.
{"formula": "ZrO2", "space_group": "Pca2_1", "property": "a dopant's or impurity's charge states, levels and formation energy", "of": {"defect": "interstitial H"}, "series": ["Guests between the atoms in ZrO2 (Pca2_1)", "H between the atoms in different crystals"], "results": {"r²SCAN": {"method": {"name": "r²SCAN supercell at one k-point, searched from several starting structures in PBEsol, corrected for its size, and set against HSE06's band edges, with the energies of the states that are stable or nearly so from a larger supercell of 192 atoms", "program": "VASP 6.6.1 for the supercells and the alignment of the band edges, and our DFT code for the host's permittivities, gap in HSE06 and competing phases, with our own scripts for the search, the relaxations and the size correction", "known_error": "As it's run here, 10 levels of interstitial hydrogen were 0.07 eV from measured ones on average, or 25% of their mean depth, and mostly too deep. The tests of the method as it's run here weren't blind: the calculation, and our rules for which values count, were refined after results on those cases had been seen, though nothing was fitted to them. With earlier builds and no larger supercell, a blind test passed our mark on hydrogen in eight semiconductors, whose depths were 0.07 eV from measured ones on average (17% of the mean depth). In wide gaps hydrogen came out deep where a shallow state is also seen. Formation energies were checked only for 8 interstitial 3d metals in Si, and were 0.43 eV (16%) from measured ones on average, and mostly too low.", "formation_energies": "They are VASP's, all lowered by 0.04 eV, which is our DFT code's difference from it on single points at a charge of +1, each with its own elements. That is because VASP's PAW files here are lighter."}, "values": {"host_band_gap_in_HSE06_eV": 5.5, "stable_charges": [1, -1], "transition_levels": [{"charges": "+1/-1", "above_valence_band_eV": 3.87, "below_conduction_band_eV": 1.63}], "formation_energy_with_fermi_level_at_valence_band_top_eV": {"+1": -1.92, "-1": 5.82}, "formation_energy_with_fermi_level_in_mid_gap_eV": 0.83, "growth_for_these_energies": {"favours_the_defect": "most", "chemical_potentials_from_elements_at_0_K_eV": {"H": -0.71}, "in_equilibrium_with": ["H₂ gas at 1000 K and 1 bar"]}}, "bader_charges": {"method": "Bader's partition of r²SCAN's density in our DFT code, on VASP's structures and spins, in units of e. They are usually much smaller than formal charges.", "by_the_cell's_charge": {"+1": {"guest": 0.57, "nearest_neighbours": [{"element": "O", "count": 1, "mean_charge": -1.3, "in_the_perfect_crystal": -1.34}]}, "−1": {"guest": -0.52, "nearest_neighbours": [{"element": "Zr", "count": 2, "mean_charge": 2.62, "in_the_perfect_crystal": 2.69}, {"element": "O", "count": 5, "mean_charge": -1.34, "in_the_perfect_crystal": -1.35}]}}}, "second_code": {"method": "Our DFT code repeated the stable states in r²SCAN as single points on VASP's structures and spins, with its own PAW files and its own energies of the elements. It then searched each for a lower electronic state, with the spin free and the atoms held. The structures, the band edges, any change in a larger supercell and any hydrogen-like estimate are taken from the first calculation, so those aren't checked.", "levels_above_valence_band": {"(+1/−1)": {"VASP_eV": 3.87, "dft_eV": 3.89, "difference_as_percent_of_the_gap": 0.3}}, "formation_energy_from_the_elements_in_mid_gap": {"VASP_eV": 0.16, "dft_eV": 0.12, "difference_as_percent": -23.6}, "search_by_charge": {"+1": "It found no state more than 0.05 eV lower.", "−1": "It found no state more than 0.05 eV lower."}}}, "HSE06": {"method": {"name": "HSE06 supercell at one k-point, with the atoms relaxed from where r²SCAN left them after a search in PBEsol, and corrected for its size, with r²SCAN's changes of energy in a larger supercell of 192 atoms", "program": "Our DFT code, after the semilocal runs in VASP 6.6.1, with our own scripts for the search, the relaxations and the size correction", "known_error": "As it's run here, 10 levels of interstitial hydrogen were 0.06 eV from measured ones on average, or 23% of their mean depth. The tests of the method as it's run here weren't blind: the calculation, and our rules for which values count, were refined after results on those cases had been seen, though nothing was fitted to them. With an earlier build of VASP, no larger supercell and the atoms held, a blind test passed our mark on hydrogen in eight semiconductors, whose depths were 0.09 eV from measured ones on average (20% of the mean depth). In wide gaps hydrogen came out deep where a shallow state is also seen."}, "values": {"host_band_gap_eV": 5.53, "stable_charges": [1, -1], "transition_levels": [{"charges": "+1/-1", "above_valence_band_eV": 3.98, "below_conduction_band_eV": 1.55}]}}, "DD-RSH-CAM": {"method": {"name": "DD-RSH-CAM supercell at one k-point, with the atoms relaxed from where r²SCAN left them after a search in PBEsol, and corrected for its size, with r²SCAN's changes of energy in a larger supercell of 192 atoms", "program": "Our DFT code, after the semilocal runs in VASP 6.6.1, with our own scripts for the search, the relaxations and the size correction", "known_error": "As it's run here, 10 levels of interstitial hydrogen were 0.18 eV from measured ones on average, or 67% of their mean depth, and mostly too deep. We count that as a miss. The tests of the method as it's run here weren't blind: the calculation, and our rules for which values count, were refined after results on those cases had been seen, though nothing was fitted to them. With an earlier build of VASP, no larger supercell and the atoms held, a blind test passed our mark on hydrogen in eight semiconductors, whose depths were 0.13 eV from measured ones on average (29% of the mean depth). In wide gaps hydrogen came out deep where a shallow state is also seen."}, "values": {"host_band_gap_eV": 6.48, "stable_charges": [1, -1], "transition_levels": [{"charges": "+1/-1", "above_valence_band_eV": 4.65, "below_conduction_band_eV": 1.83}]}}}, "agreement": "The functionals r²SCAN, HSE06 and DD-RSH-CAM agree that this defect can turn positive (a donor level) or negative (an acceptor level), and that it is stable at a charge of +1 and −1. A level counts here however deep it is, and needn't dope the crystal. The one level that can be compared is (+1/−1): r²SCAN, HSE06 and DD-RSH-CAM put it 70%, 72% and 72% of the way up their gaps, and differ by 2% of the gap. These results aren't independent: the hybrids start from r²SCAN's structures and spins, or from each other's, and try no other charge, and r²SCAN takes HSE06's band edges.", "formation_energy_from_the_elements_in_mid_gap": {"about": "The guest comes from its element at 0 K, and any atom that it replaces returns to its own, so no compound limits their chemical potentials. The Fermi level is in the middle of HSE06's gap, and each method has its own lowest charge there. The elements have r²SCAN's structures and magnetic orders in each method, but for weak moments and moves worth under 0.05 eV, and any change that r²SCAN found in a larger supercell is added in each. Unless it's noted otherwise, the r²SCAN and rev-vdW-DF2 values are VASP's, shifted by our DFT code's difference from it on single points in r²SCAN. The HSE06 value comes from the same code and supercells as its levels, with no dispersion forces. The rev-vdW-DF2 value comes from single points in VASP on r²SCAN's structures and spins, at each charge within 0.5 eV of the lowest in r²SCAN. HSE06's and rev-vdW-DF2's formation energies haven't been checked against measurements.", "r²SCAN": {"program": "VASP, shifted towards our DFT code", "charge": 1, "energy_eV": 0.12}, "HSE06": {"program": "our DFT code", "charge": 1, "energy_eV": 0.02, "by_charge_with_fermi_level_at_valence_band_top_eV": {"+1": -2.74, "−1": 5.22}}, "rev-vdW-DF2": {"program": "VASP, shifted towards our DFT code", "charge": 1, "energy_eV": 0.23}, "agreement": {"on_the_sign": "too near zero to tell", "spread_eV": 0.21, "spread_as_percent_of_the_mean_size": 170}}, "explaining_quantities": {"about": "These are for the first supercell, and the charges that came out stable, except those whose energy is only an estimate. Each functional relaxes from the last one's structure, and stops once it's predicted to gain under 8 meV more (16 in r²SCAN, after its first step), so distances may be a few hundredths of an Å off its own minimum, or still the last one's. One k-point can split bonds that should be equal, by as much as 6% for a soft centre in a narrow gap, and so a splitting of that size doesn't show a real distortion. A guest's move off its site may be false too. Orbitals are Kohn–Sham ones at the supercell's one k-point, which misses the band edges, and count from that functional's own valence-band top with no correction for the cell's charge, so they aren't transition levels. The nearest atoms needn't all be bonded.", "host_band_edges_on_r²SCAN's_structure_with_the_mean_potentials_aligned": {"r²SCAN": {"valence_band_top_eV": 0.0, "conduction_band_bottom_eV": 4.39}, "HSE06": {"valence_band_top_eV": -0.73, "conduction_band_bottom_eV": 4.77}}, "host_static_permittivity_in_r²SCAN_principal_values": [21.9, 27.6, 28.1], "r²SCAN": {"moments_and_shares": "within VASP's atomic spheres", "by_charge": {"+1": {"no_atom_moved_in_this_functional": true, "nearest_atoms_Å": {"O": [0.99, 1.91, 2.24], "Zr": [2.39]}, "largest_move_of_a_host_atom_Å": 0.18, "the_cell's_moment_μB": 0, "highest_filled_orbital": {"eV": -0.11, "percent_on_the_guest": 0}, "lowest_empty_orbital": {"eV": 4.39, "percent_on_the_guest": 0}}, "-1": {"no_atom_moved_in_this_functional": true, "nearest_atoms_Å": {"Zr": [1.98, 2.02], "O": [2.13, 2.16, 2.3, 2.33, 2.36]}, "largest_move_of_a_host_atom_Å": 0.62, "the_cell's_moment_μB": 0, "highest_filled_orbital": {"eV": 0.64, "percent_on_the_guest": 22}, "lowest_empty_orbital": {"eV": 4.38, "percent_on_the_guest": 0}}}}, "HSE06": {"moments_and_shares": "Hirshfeld's and Voronoi's, in our DFT code", "by_charge": {"+1": {"nearest_atoms_Å": {"O": [0.97, 1.94, 2.24], "Zr": [2.38]}, "largest_move_of_a_host_atom_Å": 0.17, "the_cell's_moment_μB": 0, "highest_filled_orbital": {"eV": -0.11, "percent_on_the_guest": 0}, "lowest_empty_orbital": {"eV": 5.54, "percent_on_the_guest": 0}}, "-1": {"nearest_atoms_Å": {"Zr": [1.97, 2.02], "O": [2.14, 2.16, 2.28, 2.33, 2.34]}, "largest_move_of_a_host_atom_Å": 0.6, "the_cell's_moment_μB": 0, "highest_filled_orbital": {"eV": 0.85, "percent_on_the_guest": 36}, "lowest_empty_orbital": {"eV": 5.52, "percent_on_the_guest": 1}}}}, "DD-RSH-CAM": {"moments_and_shares": "Hirshfeld's and Voronoi's, in our DFT code", "by_charge": {"+1": {"nearest_atoms_Å": {"O": [0.97, 1.97, 2.24], "Zr": [2.39]}, "largest_move_of_a_host_atom_Å": 0.18, "the_cell's_moment_μB": 0, "highest_filled_orbital": {"eV": -0.11, "percent_on_the_guest": 0}, "lowest_empty_orbital": {"eV": 6.48, "percent_on_the_guest": 0}}, "-1": {"nearest_atoms_Å": {"Zr": [1.99, 2.04], "O": [2.15, 2.15, 2.27, 2.33, 2.34]}, "largest_move_of_a_host_atom_Å": 0.58, "the_cell's_moment_μB": 0, "highest_filled_orbital": {"eV": 1.06, "percent_on_the_guest": 39}, "lowest_empty_orbital": {"eV": 6.48, "percent_on_the_guest": 1}}}}}, "structure": {"host": {"relaxed_in": "r²SCAN", "relaxed_by": "our DFT code", "cell": {"a": 5.286, "b": 5.072, "c": 5.097}, "sites": [["Zr", "4a", 0.0306, 0.2335, 0], ["O", "4a", 0.1342, 0.4323, 0.3583], ["O", "4a", 0.2294, 0.9637, 0.7512]], "starting_structure": "a calculated one from the Materials Project"}, "defect_in_r²SCAN": {"supercell_vectors_Å": [[10.572, 0.0, 0.0], [5.286, -10.144, 0.0], [5.286, 0.0, -10.195]], "the_16_nearest_atoms_from_the_guest_by_charge_Å": {"+1": [["O", -0.76, -0.57, -0.28], ["O", 1.02, 1.34, -0.9], ["O", 1.77, -1.33, -0.33], ["Zr", -0.32, 0.46, -2.32], ["O", 1.27, 1.37, 1.63], ["Zr", 0.06, -2.46, 0.39], ["O", -1.59, 1.72, -0.94], ["O", 0.55, -1.32, 2.17], ["Zr", 2.69, 0.38, 0.36], ["O", -1.37, 1.75, 1.62], ["Zr", -2.71, 0.44, 0.38], ["Zr", 0.0, 2.78, 0.36], ["Zr", -0.32, 0.38, 2.91], ["O", -2.1, -0.6, 2.19], ["O", 0.56, -1.29, -2.91], ["O", -2.07, -0.59, -2.89]], "-1": [["Zr", -0.19, 0.18, 1.96], ["Zr", 1.97, 0.14, -0.42], ["O", 0.59, -1.19, -1.66], ["O", 0.95, 1.75, 0.86], ["O", 1.61, -0.82, 1.41], ["O", -1.83, 1.21, 0.78], ["O", -1.08, -1.59, 1.36], ["O", 1.01, 1.47, -1.76], ["Zr", -0.52, 2.47, -0.5], ["Zr", -0.51, -2.53, -0.5], ["O", -1.58, 1.11, -1.79], ["O", -2.23, -1.51, -1.22], ["Zr", -0.19, 0.14, -3.12], ["Zr", -3.17, 0.17, -0.5], ["O", 3.02, -1.51, -1.13], ["O", 0.86, -3.52, 0.8]]}}}, "notes": {"on all the methods": ["Charges from +1 to −1 were calculated, in a supercell of 96 atoms whose images lie 10.6 Å apart. There, at one mean-value k-point, away from Γ, VASP relaxed 46 defect structures with PBEsol, and then, with r²SCAN, the best at each charge that the defect held. A relaxation stops, often at its first step in the second functional, once it is predicted to gain under 4 meV more in the first or 8 meV in the second (16 after its first step), and that gain is counted. One that runs out of steps may have up to 50 meV left. The size correction (after Kumagai and Oba) uses a static permittivity of 22 to 28 by axis. Of the structures in PBEsol, 24 began from random places, at charges of +1 and −1, and two of these came to no usable end. Where PBEsol left other forms near the best there, the lowest few were relaxed in r²SCAN too. Last, four in PBEsol began from the best structure of a nearby charge. That stage found no clearly lower state that is counted. Since the first supercell's size can decide between close structures, two more of them, at a charge of −1, were relaxed in r²SCAN in a larger one too. No clearly lower state came of that.", "Only its likeliest places and some random ones were calculated, so a lower one may have been missed.", "Only the nearest neighbours are listed, so longer bonds may be left out.", "Every value leaves out spin–orbit coupling, which in r²SCAN hardly changes the host's gap.", "The host was relaxed with its symmetry kept. On a coarser k-mesh that both codes took, VASP's gap with the supercell's PAW files differs from our DFT code's in HSE06 by +0.004 eV (+0.1%), and in DD-RSH-CAM by +0.013 eV (+0.2%).", "DD-RSH-CAM's share of exact exchange comes from the electronic permittivity in r²SCAN, and wasn't made self-consistent. Fitted to the screening in the random-phase approximation on r²SCAN's bands, its inverse range is 1.49 Å⁻¹.", "The search can still miss a lower structure. In 91 settled defects of a random sample, twelve further random starting structures at each charge that they held lowered the least energy at some Fermi level by over 0.1 eV in 11, in r²SCAN's first supercell. The median of those falls was 0.4 eV (17% of the gap), and the largest 1.9 eV. Counting unstable charges too, 27 of 424 states fell by over 0.1 eV. This record's values include no such further random structures.", "To scale any error here, 0.1 eV is 1.8% of this crystal's gap in HSE06. The tests and other runs of ours that the methods' notes cite mostly used earlier builds of the programs."], "on r²SCAN": ["Aligned by the mean electrostatic potential, HSE06's valence-band top lies 0.73 eV below r²SCAN's, and its conduction-band bottom 0.38 eV above r²SCAN's, whose gap is 4.39 eV with the supercell's settings. Unless it is said below, a deep level stays put while those edges move, so its depth changes by that edge's shift.", "With r²SCAN, VASP also relaxed the states that are stable or nearly so in a larger supercell, of 192 atoms whose images lie 14.4 Å apart, and corrected them likewise. That changed their energies by +0.01 eV at +1, 0.00 eV at 0 and +0.03 eV at −1. The results include those changes, while the structures are the first cell's. Any other charge takes the change of the nearest one that was repeated. Counting from the valence-band top, the first cell alone gave (+1/−1) at 3.86 eV.", "The level (+1/−1) takes more than one electron at once (negative U), and there the charge 0 lies 1.11 eV higher with its electron self-trapped (and its self-interaction taken out).", "At a charge of +1, it has 1 O at 0.99 Å. At a charge of −1, it has 2 Zr at 1.98 to 2.02 Å and 5 O at 2.13 to 2.36 Å.", "These further numbers aren't settled. The distortion that traps the electron costs 0.72 eV, so that its light would peak at 4.26 eV.", "With the Fermi level at the valence-band top, the formation energy is 3.07 eV at a charge of 0. By these runs that charge is never stable.", "H₂ is taken as no richer than at 1000 K and 1 bar, and all else is at 0 K. With the Fermi level less than 1.92 eV above the valence-band top its energy is below zero, so it would form until it had pushed the Fermi level back.", "HSE06 often makes so wide a gap too narrow, by a few tenths of an eV or, in the widest, by over 2 eV, so levels may lie further from one edge or both than is given, and one just inside the true gap may be missed. The edges' error also passes into the formation energies of charged states, and of those with a shallow or localised carrier.", "The chemical potentials rest on energies at 0 K in r²SCAN, by our DFT code, of the elements, the host and any competing phases, each relaxed within its symmetry and searched for lower magnetic states in small cells. Those phases were picked from lists of known and predicted crystals by earlier calculations and learned potentials' estimates, so one may have been missed. Unmeasured cells that seem to be only the host with a little of the guest weren't counted."], "on HSE06": ["Our DFT code then relaxed the perfect cell and four of the defect's structures in HSE06, on the same lattice. The perfect cell's atoms moved by up to 0.02 Å, which gained 0.05 eV, and the defect's structures were given the same moves beforehand. The valence-band top and the gap of 5.53 eV are HSE06's by our DFT code for the crystal's own cell, whose atoms were relaxed likewise, but on a k-mesh and with its symmetry kept. That widened the gap by 0.03 eV.", "At each structure's end our DFT code searched for a lower electronic state, with the net spin free. The atoms were held in that search, so it can miss a state that is lower only once they have moved. For the states that count it found none more than 0.03 eV lower.", "With r²SCAN, VASP also relaxed the states that are stable or nearly so in a larger supercell, of 192 atoms whose images lie 14.4 Å apart, and corrected them likewise. That changed their energies by +0.01 eV at +1, 0.00 eV at 0 and +0.03 eV at −1. HSE06 wasn't run in that cell, and its energies at those charges are given the same changes. Any other charge takes the change of the nearest one that was repeated.", "As the Fermi level rises through the gap, the defect's charge goes from +1 to −1. (+1/−1) lies 3.98 eV above the valence-band top and 1.55 eV below the conduction-band bottom. It takes more than one electron at once (negative U), and there the charge 0 lies 1.19 eV higher.", "Counting from the valence-band top, the study from r²SCAN's energies, in HSE06's gap of 5.50 eV on r²SCAN's structure, has (+1/−1) at 3.87 eV.", "At a charge of +1, it has 1 O at 0.97 Å. At a charge of −1, it has 2 Zr at 1.97 to 2.02 Å and 5 O at 2.14 to 2.34 Å.", "The defect's own relaxation in HSE06 gained 0.04 eV at +1, 0.02 eV at 0 and 0.02 eV at −1.", "From H₂ gas at 1000 K and 1 bar, whatever else that would form, H⁺ costs −2.03 eV with the Fermi level at the valence-band top.", "HSE06 often makes so wide a gap too narrow, by a few tenths of an eV or, in the widest, by over 2 eV, so levels may lie further from one edge or both than is given, and one just inside the true gap may be missed."], "on DD-RSH-CAM": ["Our DFT code then relaxed the perfect cell and four of the defect's structures in DD-RSH-CAM, on the same lattice. The perfect cell's atoms moved by up to 0.06 Å, which gained 0.20 eV, and the defect's structures were given the same moves beforehand. The valence-band top and the gap of 6.48 eV are DD-RSH-CAM's by our DFT code for the crystal's own cell, whose atoms were relaxed likewise, but on a k-mesh and with its symmetry kept. That widened the gap by 0.08 eV. DD-RSH-CAM's share of exact exchange falls from 100% at short range to 20% at long range, which is the inverse of the crystal's electronic permittivity, and is half way between at 0.3 Å. Where a band edge is made of d levels whose shell isn't full, DD-RSH-CAM's gap can be far too wide: by 1 to 3 eV in the monoxides from MnO to NiO (Liu et al., 2020, J. Phys.: Condens. Matter 32, 015502). In our tests it is 0.7 eV too wide in TiO₂, whose shell is empty, and in LiCoO₂, whose cobalt has no moment, it is 6.5 eV where HSE06 gives 4.2.", "At each structure's end our DFT code searched for a lower electronic state, with the net spin free. The atoms were held in that search, so it can miss a state that is lower only once they have moved. For the states that count it found none more than 0.03 eV lower.", "With r²SCAN, VASP also relaxed the states that are stable or nearly so in a larger supercell, of 192 atoms whose images lie 14.4 Å apart, and corrected them likewise. That changed their energies by +0.01 eV at +1, 0.00 eV at 0 and +0.03 eV at −1. DD-RSH-CAM wasn't run in that cell, and its energies at those charges are given the same changes. Any other charge takes the change of the nearest one that was repeated.", "As the Fermi level rises through the gap, the defect's charge goes from +1 to −1. (+1/−1) lies 4.65 eV above the valence-band top and 1.83 eV below the conduction-band bottom. It takes more than one electron at once (negative U), and there the charge 0 lies 1.19 eV higher.", "Counting from the valence-band top, the study from r²SCAN's energies, in HSE06's gap of 5.5 eV, has (+1/−1) at 3.87 eV. That puts (+1/−1) 1.63 eV below HSE06's conduction-band bottom.", "At a charge of +1, it has 1 O at 0.97 Å. At a charge of −1, it has 2 Zr at 1.99 to 2.04 Å and 5 O at 2.15 to 2.34 Å.", "The defect's own relaxation in DD-RSH-CAM gained 0.15 eV at +1, 0.11 eV at 0 and 0.05 eV at −1.", "From H₂ gas at 1000 K and 1 bar, whatever else that would form, H⁺ costs −2.75 eV with the Fermi level at the valence-band top."]}, "run_times": ["HSE06 single point, with a search for lower states, in our DFT code (96 atoms): 512 s on 8 vCPUs (AMD EPYC).", "HSE06 relaxation, with a search for lower states, in our DFT code (96 atoms): 405 s on 8 vCPUs (AMD EPYC).", "HSE06 band edges of the host in our DFT code (12 atoms): 16 s on 16 vCPUs (AMD EPYC).", "HSE06 relaxation of the host's own cell in our DFT code (12 atoms): 37 s on 8 vCPUs (AMD EPYC).", "HSE06 band edges of the host in our DFT code (12 atoms): 73 s on 8 vCPUs (Intel Xeon).", "HSE06 relaxation, with a search for lower states, in our DFT code, 4 runs (97 atoms): 18 to 39 s each on one H200.", "DD-RSH-CAM single point, with a search for lower states, in our DFT code (96 atoms): 825 s on 8 vCPUs (AMD EPYC).", "DD-RSH-CAM relaxation, with a search for lower states, in our DFT code (96 atoms): 855 s on 8 vCPUs (AMD EPYC).", "DD-RSH-CAM band edges of the host in our DFT code (12 atoms): 26 s on 16 vCPUs (AMD EPYC).", "DD-RSH-CAM relaxation of the host's own cell in our DFT code (12 atoms): 79 s on 8 vCPUs (AMD EPYC).", "DD-RSH-CAM band edges of the host in our DFT code (12 atoms): 36 s on 8 vCPUs (AMD EPYC).", "DD-RSH-CAM relaxation, with a search for lower states, in our DFT code, 4 runs (97 atoms): 29 to 45 s each on one H200.", "HSE06 single point of a reference in our DFT code (2 atoms): 5 s on 8 vCPUs (AMD EPYC).", "DD-RSH-CAM single point of a reference in our DFT code (2 atoms): 12 s on 8 vCPUs (AMD EPYC).", "r²SCAN single point, with a search for lower states, in our DFT code, 3 runs (96 to 97 atoms): 75 to 106 s each on 8 vCPUs (AMD EPYC).", "r²SCAN single point of a reference in our DFT code (2 atoms): 4 s on 8 vCPUs (AMD EPYC)."]}